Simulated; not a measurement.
{"material": "amorphous Zr₆₂Ir₁₄Ni₁₄Hf₁₀", "family": "amorphous metals", "design": {"base": "Zr", "second": "Ir", "second_percent": 14, "third": "Ni", "third_percent": 14, "fourth": "Hf", "fourth_percent": 10}, "nominal_atomic_percent": {"Hf": 10.0, "Ir": 14.0, "Ni": 14.0, "Zr": 62.0}, "method": "One cell of this glass, which learned potentials quenched from the melt and DFT then relaxed. One cell's values scatter about the glass's. So fast a quench leaves more disorder than a real glass has, and the composition may really crystallise or unmix. VASP then calculated the cells in r²SCAN at one k-point, without spin. A cell counts as relaxed if no force is over 0.15 eV/Å. For the moduli, our DFT code relaxed the atoms of this cell further, to a tolerance of 0.01 eV/Å, in r²SCAN at one k-point, at VASP's volume and with spin treated as in VASP. No atom moved by more than 0.03 Å. Our DFT code then relaxed the atoms again under each of six strains, at ±1%. A cell gives no moduli if an atom then moves by over 0.15 Å. One k-point is coarse for a metal, so a finer mesh could move the moduli either way. The moduli are Voigt's averages, an upper bound. Neighbours are counted within the mean of their solid-angle shells, and their means are over the atoms. The mean bond length averages each kind of bond's median. The formation energy is from the elements' crystals and molecules, whose runs had their own cutoff and k-meshes, with no correction.", "check_against_measurements": {"summary": "Against measurements on amorphous metals, this method's mean error, and its root-mean-square error in a change, were: density 3% high and 9% (31 cases); Young's modulus 9% low and 17% (58 cases, and 2 with no value). Over amorphous materials of all sorts, they were 1% high and 2% for 50 bond lengths, and 1% high and 13% for 53 coordination numbers. No formation energy or thermal conductivity was compared. Magnetisations were compared almost only for alloys rich in Fe, Co and Ni. The spins start parallel, so a dilute alloy can keep a moment here and really be no ferromagnet, as Co₄₅Y₅₅ did, with 0.12 T. Moduli for which DFT relaxed the atoms under strain, as here, weren't compared with measurements. In those that were, a learned potential proposed how the atoms shift, which relaxes them less fully, and so gives stiffer values. So this record's method is probably further below measured moduli, on average, than that comparison shows.", "properties": {"density": {"bar": "missed, with an error in a change of 9%, against a bar of 5.5% and 80% for predicting no change", "least_change_taken_as_resolved": "10%"}, "Young's modulus": {"bar": "unchecked", "least_change_taken_as_resolved": "22%"}}}, "atoms_in_the_cell": {"Hf": 10, "Ir": 14, "Ni": 14, "Zr": 62}, "density_g_per_cm3": 9.133, "youngs_modulus_gpa": 77.512, "mean_coordination": 12.46, "mean_bond_length_angstrom": 3.045, "formation_energy_ev_per_atom": -0.336, "bulk_modulus_gpa": 118.716, "shear_modulus_gpa": 27.858, "failures": [], "structure_from_the_learned_potential": {"cubic_cell_side_angstrom": 12.59, "positions_angstrom": {"Hf": [[3.693, 6.93, 1.25], [5.289, 2.627, 3.767], [0.215, 7.114, 9.409], [8.271, 9.059, 10.826], [0.024, 10.0, 5.236], [3.818, 3.883, 1.157], [5.592, 5.775, 11.881], [3.055, 8.075, 10.978], [0.802, 1.39, 10.042], [0.028, 0.837, 4.578]], "Ir": [[11.576, 12.138, 9.427], [6.382, 10.675, 2.302], [6.382, 2.983, 1.226], [10.214, 7.725, 9.358], [12.346, 3.152, 3.087], [11.735, 9.782, 1.382], [6.737, 1.323, 5.603], [1.304, 8.982, 7.481], [3.566, 4.49, 6.667], [8.996, 5.109, 5.772], [10.345, 3.148, 12.285], [9.809, 10.135, 5.648], [8.975, 11.764, 10.709], [5.567, 9.544, 6.669]], "Ni": [[2.24, 12.206, 4.969], [2.711, 6.837, 8.685], [5.428, 8.796, 11.464], [7.897, 6.51, 11.047], [3.718, 10.659, 11.305], [10.713, 3.099, 5.246], [0.163, 0.789, 1.888], [11.353, 5.454, 4.521], [2.659, 2.878, 10.753], [11.459, 12.006, 6.412], [12.305, 5.335, 12.154], [12.318, 3.856, 10.172], [1.485, 10.134, 0.145], [2.679, 1.934, 8.248]], "Zr": [[4.173, 7.155, 6.534], [8.854, 6.396, 3.275], [11.618, 7.827, 3.246], [7.263, 11.069, 5.297], [11.154, 4.783, 7.601], [10.331, 1.787, 2.09], [5.33, 2.513, 7.875], [9.506, 0.833, 5.138], [4.463, 5.048, 9.185], [1.507, 4.263, 8.456], [0.58, 7.645, 0.307], [1.028, 6.787, 5.974], [8.234, 4.703, 0.633], [9.266, 12.218, 7.93], [2.343, 1.913, 2.832], [8.165, 1.351, 12.336], [10.748, 11.44, 3.179], [6.23, 4.726, 5.959], [10.504, 7.503, 6.181], [8.553, 2.821, 7.226], [7.443, 3.824, 10.093], [2.192, 5.29, 11.49], [2.028, 8.299, 3.141], [10.149, 2.045, 9.91], [5.144, 2.577, 11.243], [11.844, 1.857, 7.378], [6.28, 11.313, 12.117], [7.338, 7.67, 5.697], [1.229, 10.763, 10.284], [6.057, 5.612, 2.792], [8.275, 3.386, 3.791], [8.702, 9.235, 3.263], [3.013, 9.881, 5.506], [3.848, 0.188, 9.801], [2.31, 0.291, 12.5], [0.755, 3.884, 5.391], [10.983, 5.011, 1.736], [5.932, 7.666, 9.157], [5.314, 8.627, 3.724], [3.016, 1.926, 5.768], [11.671, 12.45, 12.341], [6.178, 10.657, 9.29], [10.233, 5.393, 10.724], [8.399, 9.261, 7.811], [9.873, 7.613, 0.504], [4.819, 12.235, 6.941], [3.554, 9.743, 8.588], [0.503, 2.897, 0.226], [1.463, 12.085, 7.444], [6.814, 8.187, 0.913], [11.481, 9.834, 8.118], [1.333, 11.28, 2.583], [7.566, 0.408, 2.725], [4.929, 0.764, 1.214], [4.528, 12.134, 3.865], [11.222, 9.611, 11.213], [7.072, 0.872, 9.433], [8.279, 6.06, 8.176], [3.461, 5.299, 4.08], [9.056, 10.819, 0.66], [3.931, 10.094, 1.22], [1.208, 5.343, 2.347]]}}, "structure_relaxed_by_dft": {"cubic_cell_side_angstrom": 12.581, "positions_angstrom": {"Hf": [[3.62, 6.909, 1.18], [5.345, 2.555, 3.832], [0.224, 7.055, 9.31], [8.218, 8.973, 10.884], [12.55, 9.993, 5.183], [3.754, 3.836, 1.137], [5.56, 5.817, 11.942], [3.098, 7.997, 10.87], [0.777, 1.387, 10.124], [12.58, 0.816, 4.56]], "Ir": [[11.639, 12.117, 9.385], [6.361, 10.641, 2.282], [6.415, 3.025, 1.198], [10.213, 7.74, 9.384], [12.22, 3.161, 3.126], [11.744, 9.797, 1.379], [6.675, 1.253, 5.829], [1.307, 8.842, 7.342], [3.552, 4.591, 6.681], [8.978, 5.159, 5.763], [10.318, 3.114, 12.212], [9.814, 10.082, 5.687], [9.016, 11.698, 10.613], [5.537, 9.582, 6.613]], "Ni": [[2.237, 12.282, 4.952], [2.702, 6.737, 8.64], [5.456, 8.718, 11.472], [7.778, 6.446, 10.951], [3.753, 10.537, 11.311], [10.662, 3.13, 5.28], [0.148, 0.843, 1.943], [11.301, 5.409, 4.46], [2.737, 2.811, 10.727], [11.43, 11.997, 6.43], [12.33, 5.31, 12.12], [12.336, 3.894, 10.133], [1.51, 10.081, 0.162], [2.586, 1.656, 8.314]], "Zr": [[4.067, 7.212, 6.441], [8.799, 6.394, 3.319], [11.593, 7.82, 3.198], [7.299, 11.146, 5.374], [11.152, 4.686, 7.663], [10.281, 1.812, 2.076], [5.228, 2.606, 8.014], [9.494, 0.897, 5.113], [4.692, 5.241, 9.168], [1.631, 4.17, 8.475], [0.581, 7.625, 0.254], [1.0, 6.659, 5.906], [8.235, 4.726, 0.6], [9.262, 12.216, 7.898], [2.328, 1.994, 2.885], [8.161, 1.344, 12.297], [10.712, 11.508, 3.097], [6.203, 4.774, 5.92], [10.537, 7.462, 6.263], [8.529, 2.873, 7.208], [7.539, 3.759, 10.071], [2.236, 5.245, 11.43], [2.099, 8.254, 3.188], [10.157, 1.985, 9.861], [5.195, 2.709, 11.204], [11.943, 1.801, 7.378], [6.227, 11.294, 12.172], [7.34, 7.733, 5.757], [1.28, 10.789, 10.336], [5.996, 5.557, 2.766], [8.245, 3.42, 3.649], [8.744, 9.291, 3.262], [2.991, 9.97, 5.466], [3.947, 0.143, 9.974], [2.301, 0.344, 12.546], [0.725, 3.798, 5.396], [10.982, 5.06, 1.711], [5.954, 7.825, 9.015], [5.353, 8.621, 3.752], [3.066, 1.985, 5.836], [11.655, 12.485, 12.37], [6.17, 10.68, 9.341], [10.226, 5.404, 10.735], [8.45, 9.294, 7.898], [9.879, 7.62, 0.524], [4.772, 12.251, 7.032], [3.508, 9.755, 8.519], [0.463, 2.889, 0.293], [1.472, 12.013, 7.413], [6.778, 8.177, 0.963], [11.551, 9.825, 8.085], [1.275, 11.264, 2.577], [7.536, 0.351, 2.714], [4.955, 0.873, 1.209], [4.561, 12.168, 3.888], [11.173, 9.643, 11.154], [7.04, 0.897, 9.299], [8.238, 6.086, 8.171], [3.427, 5.181, 4.04], [9.056, 10.831, 0.571], [3.87, 10.132, 1.294], [1.206, 5.299, 2.306]]}}, "run_times": ["tight r²SCAN relaxation in our DFT code, 6 runs (100 atoms): 101 to 324 s each on 16 vCPUs (AMD EPYC, Intel Xeon).", "r²SCAN relaxations in our DFT code at a strain of each sign, 24 runs (100 atoms): 117 to 709 s each on 16 vCPUs (AMD EPYC, Intel Xeon)."]}